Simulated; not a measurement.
{"formula": "KTlUI6", "space_group": "P-31c", "property": "electric field gradients and quadrupole couplings", "method": {"name": "r²SCAN+U (U = 1 eV on uranium)", "program": "dft", "known_error": "In our tests on 74 crystals, none a known magnet or with a U, 83 quadrupole couplings lay typically 10% from the measured ones, but small ones can be far off, and in four salts with nearly degenerate d orbitals Fe's Mössbauer splittings were mostly 1.6 to 3 times too large."}, "notes": ["The gradients are for atoms at rest. Vzz is the tensor's principal value of largest size. A coupling is the size of eQVzz/h, for the isotope's tabulated quadrupole moment Q (Stone, IAEA, INDC(NDS)-0833, 2021).", "Spin–orbit coupling is left out, which can move the gradients at and beside Tl, U and I. In our tests it moved some heavy elements' by next to nothing, and Bi's in Bi₂Se₃ by over half.", "We haven't compared a gradient at Tl with measurement, so the known error doesn't cover it.", "The gradients are those of the magnetic state, whose order, uneven filling of the orbitals or slight distortion can give a site a gradient or an asymmetry that the structure's symmetry forbids. Where it makes a site's atoms differ, the largest is given. An NQR line leaves out the hyperfine field of that order, which would split it.", "The remaining notes are on the crystal's structure and ground state.", "The ground state's moments on uranium are the spins alone, without the orbital moments that spin–orbit coupling brings. The real moments on uranium, and their order, may be quite different, or they may vanish.", "In our tests on UO₂, CeO₂ and CeF₃, the gap in r²SCAN+U was about 1 to 3 eV too narrow (against the measured gaps in Chen and Kaltsoyannis, J. Phys. Chem. C 126, 11426, 2022; Lukens et al., Chemical Science, 2023; and Itoh et al., Journal of Luminescence, 2009).", "r²SCAN+U can choose the wrong magnetic order, or give one to a crystal that really has none."], "caution": "Some of these results are doubtful; see the notes after them.", "values": {"sites": {"K": {"Vzz_1e21_V_per_m2": -0.33, "asymmetry": 0.9, "isotope": "39K", "quadrupole_coupling_size_MHz": 0.488, "highest_NQR_line_MHz": 0.275}, "Tl": {"Vzz_1e21_V_per_m2": 3.36, "asymmetry": 0.17}, "U": {"Vzz_1e21_V_per_m2": null}, "I": {"Vzz_1e21_V_per_m2": 14.5, "asymmetry": 0.76, "isotope": "127I", "quadrupole_coupling_size_MHz": 241, "highest_NQR_line_MHz": 66.3}}}, "structure": {"cell": {"a": 8.489, "c": 14.351}, "sites": [["K", "2b", 0, 0, 0], ["Tl", "2c", "1/3", "2/3", 0.25], ["U", "2d", "2/3", "1/3", 0.25], ["I", "12i", 0.0407, 0.3781, 0.6276]], "relaxed_in": "r²SCAN+U (U = 1 eV on uranium)", "starting_structure": "a calculated one from the Alexandria database"}, "ground_state": {"method": "r²SCAN+U", "program": "dft", "energy_above_hull_meV_per_atom": 30, "magnetic_order": "ferromagnetic", "kind_of_order_is_decided_in_this_method": false}, "notes_on_the_results": {"notes": ["In 10²¹ V/m², Vzz comes out as −9.89 (asymmetry 0.08) at U. That isn't given as a value, since the f shell may be partly filled, and this calculation can't be relied on for which of its orbitals are filled.", "By Löwdin's projections, I's p orbital along the axis of Vzz holds 1.68 electrons, and the two across it 1.81 each on average. These counts move charge from anions to cations, so they compare only between sites with like neighbours, and to about 0.03 electron. In our tests an imbalance of under 0.2 electron followed the gradient poorly.", "Where the asymmetry is near 1, Vzz's sign and axis say little.", "The remaining notes are on the crystal's structure and ground state.", "The magnetic order is undecided, since the lowest states are too close to rank with confidence. The spins lie 8.5 Å or more apart and hardly couple, so they would be paramagnetic at all but the lowest temperatures.", "An order of the f orbitals strains the crystal by up to 0.3% and shifts atoms by up to 0.06 Å, which is averaged out in the structure that is given.", "The electrons with a U may settle in several states, and this is the lowest that a search found in this cell."]}, "run_times": {"this_property": ["r²SCAN+U single point with electric field gradients (18 atoms, 48 k-points, spin-polarised): 2.5 min on 16 vCPUs (Intel Xeon).", "r²SCAN+U single point (18 atoms, 48 k-points, spin-polarised): 3.0 min on 16 vCPUs (Intel Xeon).", "Together these used 87 vCPU-minutes."]}}